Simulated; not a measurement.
{"formula": "ZrSnSe3S", "space_group": "Pmn2_1", "property": "relaxed structure and formation energy", "method": {"name": "r²SCAN+rVV10", "program": "dft", "known_error": "On layered crystals in our tests, it missed measured formation enthalpies by 0.08 eV per atom and volumes by 1.9% on average. Its competing phases and elements may have used any of our builds. Put on one zero, their energies agreed within 0.13 meV per atom in nine of ten, but about one magnetic run in fifty ended in another state."}, "notes": ["The values with spin–orbit coupling rest on a further run, with no atom moved. All the others leave it out. The states at the Fermi level that it has with the coupling are averaged over about 0.1 eV.", "The hull is built from a list of measured and predicted phases of these elements, in the same method. Most of those were relaxed by a learned potential and then loosely by DFT, which in a few left the potential's cell as it was.", "In our tests the cohesive energies of 22 transition metals missed by 0.4 eV per atom on average, and a compound carries its elements' errors in proportion.", "A label such as Se1 counts that element's sites, in the structure's order.", "Our list of phases has no other structure of this formula, so none was compared.", "With spin–orbit coupling a gap in r²SCAN+rVV10 is usually too narrow, so it needn't be nearer the real one than the gap without."], "caution": "Some of these results are doubtful; see the notes after them.", "values": {"formation_energy_eV_per_atom": -0.989, "energy_above_hull_meV_per_atom": 74, "cohesive_energy_eV_per_atom": 4.43, "band_gap_eV": 0.12, "gap_is_direct": false, "least_direct_gap_eV": 0.55, "density_g_per_cm3": 5.15, "volume_Å3_per_atom": 25.74, "magnetic_order": "none", "formation_energy_with_spin_orbit_eV_per_atom": -0.986, "band_gap_with_spin_orbit_eV": 0.0, "states_at_fermi_level_with_spin_orbit_per_eV_per_atom": 0.04, "dimensions_of_bonding": 2, "is_polar": true, "nearest_neighbours_Å": {"Zr–S": 2.51, "Sn–Se": 2.66}, "neighbours": {"Zr": "2 S at 2.51 Å and 4 Se (1 at 2.73, 2 at 2.75 and 1 at 2.78 Å) [ZrS₂Se₄ octahedron, angles 84 to 97°]", "Sn": "5 Se (1 at 2.66, 2 at 2.67 and 2 at 2.69 Å) and 1 S at 2.81 Å", "Se1": "1 Sn at 2.66 Å and 2 Zr at 2.75 Å", "Se2": "2 Sn at 2.67 Å and 1 Zr at 2.78 Å", "Se3": "2 Sn at 2.69 Å and 1 Zr at 2.73 Å", "S": "2 Zr at 2.51 Å (97° apart) and 1 Sn at 2.81 Å"}, "shortest_distances_of_other_pairs_Å": {"Zr–Zr": 3.76, "Sn–Sn": 3.76, "Zr–Sn": 3.79}, "lowest_mixture_of_other_formulas": [{"formula": "SnSe2", "space_group": "P-3m1", "share_of_atoms": 0.5, "formation_energy_eV_per_atom": -0.443, "structure_is_from": "the Materials Project"}, {"formula": "ZrS2", "space_group": "P-3m1", "share_of_atoms": 0.25, "formation_energy_eV_per_atom": -1.796, "structure_is_from": "the Materials Project"}, {"formula": "ZrSe2", "space_group": "P-3m1", "share_of_atoms": 0.25, "formation_energy_eV_per_atom": -1.57, "structure_is_from": "the Materials Project"}], "energy_above_that_mixture_meV_per_atom": 74}, "structure": {"cell": {"a": 3.763, "b": 6.657, "c": 12.329}, "sites": [["Zr", "2a", 0, 0.0911, 0], ["Sn", "2a", 0, 0.4014, 0.4752], ["Se", "2a", 0, 0.0628, 0.3603], ["Se", "2a", 0, 0.4161, 0.8579], ["Se", "2a", 0, 0.7376, 0.1124], ["S", "2a", 0, 0.7494, 0.6035]], "relaxed_in": "r²SCAN+rVV10", "before_relaxation": {"source": "a calculated one from the Open Quantum Materials Database", "space_group": "Pmn2_1", "cell": {"a": 3.773, "b": 6.756, "c": 13.39}, "sites": [["Zr", "2a", 0, 0.0323, 0], ["Sn", "2a", 0, 0.4533, 0.4678], ["Se", "2a", 0, 0.116, 0.3645], ["Se", "2a", 0, 0.3482, 0.8634], ["Se", "2a", 0, 0.677, 0.0989], ["S", "2a", 0, 0.812, 0.5943]]}}, "notes_on_the_results": {"notes": ["DFT reaches this structure both by itself and after a learned potential has taken the relaxation's first steps. No distortion of lower symmetry was looked for, except any that an order of spins or orbitals brings, so the crystal may be unstable against one.", "With a gap as narrow as this crystal's, r²SCAN+rVV10 can put the wrong valley lowest, as it does in Ge.", "The crystal's relaxation moved far from the starting structure.", "Through its 4 Se and 2 S, Zr shares edges with 2 Zr and 4 Sn. Through its 5 Se and 1 S, Sn shares edges with 4 Zr and 2 Sn.", "The strongest bonds, judged by their lengths, form layers, and the shortest contact between those is Se–Se at 3.71 Å.", "The formation energy is relative to ω-Zr (lower in r²SCAN+rVV10 than its usual form), grey Sn, trigonal Se and orthorhombic S₈.", "No moments survive from a start with parallel spins.", "The band gap is indirect, from Γ to the zone-boundary point k = (0.5, 0.5, 0.5). The least direct gap lies at Γ. Here k is in the reciprocal axes of the conventional cell.", "With spin–orbit coupling any gap is at most 0.02 eV.", "In r²SCAN+rVV10, a gap as narrow as this crystal's is often half the real one, or less."]}, "run_times": {"relaxation_and_ground_state": ["The learned potential PET-MAD, first guess at the structure, which DFT may not use (12 atoms): 15 s on 4 vCPUs (AMD EPYC).", "r²SCAN+rVV10 single point, 7 runs (12 atoms): from 10 s (48 k-points, light settings) to 30 s (30 k-points, spin-polarised) on 4 vCPUs (AMD EPYC), summing to 2.6 min.", "r²SCAN+rVV10 relaxation, 3 runs (12 atoms): from 12 s (112 k-points, 2 steps) to 33 s (112 k-points, 9 steps) on 16 vCPUs (AMD EPYC), summing to 62 s.", "r²SCAN+rVV10 relaxation (12 atoms, 30 k-points, 4 steps): 24 s on 4 vCPUs (AMD EPYC).", "r²SCAN+rVV10 single point with band energies (12 atoms, 72 k-points, bands at 99 k-points): 17 s on 16 vCPUs (AMD EPYC).", "r²SCAN+rVV10 single point with band energies (12 atoms, 72 k-points, bands at 16 k-points): 21 s on 4 vCPUs (AMD EPYC).", "r²SCAN+rVV10+SOC single point with band energies (12 atoms, 48 k-points, bands at 11 k-points): 20 s on 16 vCPUs (AMD EPYC).", "r²SCAN+rVV10+SOC single point with density of states (12 atoms, 64 k-points, 512-point k-mesh for the density of states): 3.0 min on 16 vCPUs (AMD EPYC).", "Together these used 89 vCPU-minutes."]}}